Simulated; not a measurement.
{"formula": "Fe3B7O14", "space_group": "Cc", "property": "piezoelectric response", "method": {"name": "r²SCAN+U (U = 2.5 eV on Fe), from the Berry phases and stresses of strained cells, the Born charges and the vibrations at Γ, at 0 K, with those charges from Berry phases, and with the electronic permittivity in HSE06, in its magnetic order", "program": "dft", "known_error": "In our tests of r²SCAN on three crystals like wurtzite, d₃₃ was 2 to 20% from the measured one, and a soft crystal's coefficients, or those whose electrons' and atoms' parts largely cancel, can be much further off; none of those tests was on a magnet."}, "notes": ["Perturbation theory here doesn't take r²SCAN with spin, so the electronic permittivity, on which k² and g rest in part, is HSE06's. In our tests HSE06's electronic permittivity was 5% below the measured one in MnO, and 7 to 25% below PBEsol+U's in four oxides.", "The coefficients are the independent ones of one domain, in Voigt's notation, with x along a and y in the plane of a and b. e is for a held strain, and d for a free crystal. Both change sign in the inverted crystal.", "The remaining notes are on the crystal's structure and ground state.", "In our tests on oxides, the gap in r²SCAN with a U missed measured ones by 0.5 eV on average, and was about as often too wide as too narrow.", "r²SCAN+U can choose the wrong magnetic order, or give one to a crystal that really has none.", "With a U, an order of the d orbitals can distort a crystal far more than it really does."], "structure": {"cell": {"a": 14.727, "b": 8.488, "c": 8.597, "beta": 125.33}, "sites": [["Fe", "4a", 0, 0.0562, 0], ["Fe", "4a", 0.0004, 0.4402, 0.0105], ["Fe", "4a", 0.3102, 0.2516, 0.5114], ["B", "4a", 0.0102, 0.2532, 0.7166], ["B", "4a", 0.1507, 0.2486, 0.6515], ["B", "4a", 0.185, 0.2518, 0.0563], ["B", "4a", 0.2545, 0.0016, 0.7184], ["B", "4a", 0.2553, 0.492, 0.7172], ["B", "4a", 0.3361, 0.0962, 0.0549], ["B", "4a", 0.3364, 0.4026, 0.0518], ["O", "4a", 0.0714, 0.3323, 0.6506], ["O", "4a", 0.082, 0.1743, 0.9032], ["O", "4a", 0.1457, 0.0865, 0.6447], ["O", "4a", 0.1627, 0.4115, 0.0766], ["O", "4a", 0.2317, 0.163, 0.2306], ["O", "4a", 0.2315, 0.3256, 0.6499], ["O", "4a", 0.2696, 0.251, 0.0059], ["O", "4a", 0.2746, 0.485, 0.4016], ["O", "4a", 0.2794, 0.0273, 0.58], ["O", "4a", 0.3472, 0.0566, 0.9037], ["O", "4a", 0.359, 0.4662, 0.2321], ["O", "4a", 0.4407, 0.3707, 0.0769], ["O", "4a", 0.445, 0.1271, 0.23], ["O", "4a", 0.4658, 0.2666, 0.5798]], "relaxed_in": "r²SCAN+U (U = 2.5 eV on Fe)", "starting_structure": "a guess, made by putting other elements into another crystal's structure, and relaxing or resizing it with learned potentials"}, "values": {"largest_longitudinal_e_C_per_m2": 0.34, "largest_longitudinal_d_pC_per_N": 1.4, "largest_shear_d_pC_per_N": 1.5, "size_of_hydrostatic_d_pC_per_N": 1.9, "largest_longitudinal_g_mV_m_per_N": 25.6, "largest_thickness_coupling_k2_percent": 0.9, "largest_shear_thickness_coupling_k2_percent": 0.3, "largest_clamped_film_e31f_C_per_m2": 0.23, "largest_harvesting_figure_GPa": 0.85, "e_C_per_m2": {"e11": -0.25, "e12": 0.08, "e13": -0.09, "e15": 0.0, "e24": -0.02, "e26": 0.13, "e31": -0.14, "e32": -0.19, "e33": -0.34, "e35": 0.01}, "d_pC_per_N": {"d11": -0.9, "d12": 0.6, "d13": -0.3, "d15": 0.2, "d24": -0.1, "d26": 1.2, "d31": -0.1, "d32": -0.2, "d33": -1.4, "d35": 0.2}, "elastic_constants_GPa": {"C11": 325, "C12": 102, "C13": 62.9, "C22": 325, "C23": 68.0, "C33": 219, "C44": 92.1, "C55": 91.0, "C66": 108, "C15": 7.8, "C25": -6.1, "C35": 1.8, "C46": -9.6}}, "ground_state": {"method": "r²SCAN+U", "program": "dft", "energy_above_hull_meV_per_atom": 0, "magnetic_order": "ferrimagnetic"}, "notes_on_the_results": {"notes": ["The longitudinal e is largest in size along (x, y, z) = (0.09, 0.00, 1.00), at −0.34 C/m². Of that, +0.04 comes from the electrons with the atoms held, and −0.38 from the atoms' shifts, to which the vibration at 245 cm⁻¹ (68% Fe and 27% O, by kinetic energy) gives −0.27.", "A plate's most nearly longitudinal thickness vibration has a coupling k² of up to 0.9%, with the plate's normal along (x, y, z) = (0.05, 0.00, 1.00). Along it, the static permittivity with the cell held is 6.3, and the stiffness against stretching is 219 GPa. A shear thickness vibration's k² is up to 0.3%, with the normal along (x, y, z) = (−0.63, 0.00, 0.78). Its motion is along (x, y, z) = (0.69, 0.00, 0.73), with an e of 0.13 C/m² in size and a stiffness at zero field of 99.9 GPa. The static permittivity along that normal is 6.8.", "In a film that its substrate holds in the plane, the transverse coefficient e₃₁,f, which is the charge on its faces for a stretch in the plane, is up to 0.23 C/m² in size, with the film's normal along (x, y, z) = (0.65, 0.43, 0.63). With that normal, e₃₁,f is −0.23 C/m² for a stretch along (x, y, z) = (0.74, −0.16, −0.65), against −0.08 for one across that. Of the −0.23, −0.16 comes from the electrons with the atoms held, and −0.07 from the atoms' shifts, to which the vibration at 205 cm⁻¹ (57% Fe and 35% O, by kinetic energy) gives −0.10. The harvesting figure e₃₁,f²/ε is up to 0.85 GPa, with the normal along (x, y, z) = (0.65, 0.34, 0.68), where the film's relative permittivity is 7.1.", "In size, the largest longitudinal d is 1.4 pC/N, along (x, y, z) = (0.04, 0.00, 1.00). The largest voltage coefficient g of a plate with electrodes on its faces, which is d over the free crystal's permittivity, both along its normal, is 25.6 mV m/N, along (x, y, z) = (0.03, 0.00, 1.00). The largest shear coefficient of any cut is 1.5 pC/N in size, with the field along (x, y, z) = (0.85, 0.00, 0.53), and the shear in the plane normal to the field. The hydrostatic coefficient, which is the polarisation that an equal pressure on all sides gives, is 1.9 pC/N in size.", "For comparison, the crystal was relaxed again and calculated wholly in PBEsol, with a U of 3.5 eV on Fe. Its volume there is 0.1% smaller. Its gap on the k-mesh is then 1.17 eV. That gives a largest longitudinal e of 0.37 C/m² and d of 1.6 pC/N. That relaxation, and any run in PBEsol with phonons or Berry phases, count in this record's times, but not in its values.", "The remaining notes are on the crystal's structure and ground state.", "The crystal's relaxation began in space group R3c with 48 atoms in the primitive cell, and didn't keep that symmetry.", "Against the structure on which the magnetic orders were first compared, the lowest one's relaxation shifts atoms by up to 0.16 Å."]}, "run_times": {"this_property": ["r²SCAN+U finite-difference Γ-point phonons with their ground state (48 atoms, 48 k-points, spin-polarised): 4.0 h on 16 vCPUs (Intel Xeon).", "r²SCAN+U single point with Berry-phase polarisation, 154 runs (48 atoms, spin-polarised): from 41 s (3×3×3 k-mesh) to 5.3 min (4×4×4 k-mesh) on 16 vCPUs, summing to 6.1 h.", "HSE06 single point (48 atoms, 16 k-points, spin-polarised): 16 min on 16 vCPUs (Intel Xeon).", "HSE06 DFPT permittivity and Born charges with their ground state (48 atoms, 16 k-points, further k-points of its own for the field's response, spin-polarised): 18 min on 32 vCPUs (Intel Xeon).", "PBEsol+U single point, 3 runs (48 atoms, spin-polarised): from 21 s (3×3×3 k-mesh) to 56 s (108 k-points) on 16 vCPUs, summing to 1.7 min.", "PBEsol+U search for the lowest filling of the orbitals (48 atoms, 9 k-points, spin-polarised, light settings): 7.1 min on 4 vCPUs (Intel Xeon).", "PBEsol+U relaxation (48 atoms, 3×3×3 k-mesh, spin-polarised, 8 steps): 41 s on 16 vCPUs (AMD EPYC).", "PBEsol+U single point with band energies, 2 runs (48 atoms, 108 k-points, spin-polarised): 70 s (bands at 28 k-points) and 2.8 min (bands at 74 k-points) on 16 vCPUs.", "PBEsol+U DFPT Γ-point phonons, permittivity and Born charges with their ground state (48 atoms, 48 k-points, further k-points of its own for the field's response, spin-polarised): 49 min on 16 vCPUs (Intel Xeon).", "PBEsol+U single point with Berry-phase polarisation, 9 runs (48 atoms, 4×4×4 k-mesh, spin-polarised): 62 s to 2.9 min each on 16 vCPUs (Intel Xeon), summing to 13 min.", "Together these used 194 vCPU-hours."]}}